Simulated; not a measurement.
{"formula": "ZrTiRh6", "space_group": "P6_3/mmc", "property": "optical response and colour of a metal", "method": {"name": "r²SCAN", "program": "dft", "known_error": "In our tests on 21 metals, its reflectance near 633 nm missed the measured one by 4 percentage points in the median, but by 19 to 28 in copper, TiN and AuAl₂, and in an earlier test by 38 in VN."}, "notes": ["The spectrum is that of independent particles, without local fields or spin–orbit coupling. The free electrons' damping isn't calculated, but taken as 0.1 eV. The transitions between bands are smeared by 0.1 eV, and their lifetimes, which would smooth peaks and dips, are left out.", "A reflectance is a flat surface's at normal incidence, and the colour is that of its mirror reflection in daylight. They and ε are means over polarisations. The film is free-standing and has that mean ε, and the sunlight is AM1.5G. The sphere is far smaller than the wavelength, and a value for a range is a mean over photon energy. The dip is the lowest clear local minimum from 390 to 750 nm, and its place is only rough.", "The lowest plasmon is taken as the first energy at which ε₁ rises through zero with an ε₂ under 2, or under 5 if that zero is sharp. The strongest peak of energy loss can lie far higher. Over 8 eV ε₁ often grazes zero, so the plasmon can be many eV wide, and another zero could have counted. Its energy hasn't been tested against measurement."], "values": {"unscreened_plasma_energy_of_free_electrons_eV": 4.64, "least_unscreened_plasma_energy_over_polarisations_eV": 4.44, "polarisation_of_plasmon_and_onset": "along c", "lowest_plasmon_eV": 10.1, "interband_onset_eV": null, "reflectance_percent": {"450 nm": 62, "550 nm": 61, "633 nm": 59, "650 nm": 58}, "permittivity_at_633_nm": {"ε1": 5.3, "ε2": 32}, "dip_in_reflectance": {"wavelength_nm": 670, "reflectance_percent": 57}, "interband_ε2": {"0.5 eV": 107, "0.75 eV": 73, "1 eV": 59, "1.25 eV": 36, "1.5 eV": 32, "2 eV": 32, "3 eV": 27, "5 eV": 9.5}, "colour_CIELAB": {"L*": 82, "a*": -2, "b*": 0, "C*": 2}, "sunlight_absorbed_by_an_opaque_piece_percent": 35, "daylight_through_a_10_nm_film_percent": 12, "width_of_hyperbolic_range_eV": 0.0, "absorption_of_a_small_sphere_in_water_um2_per_um3": {"400 to 700 nm": 8.6, "700 to 1350 nm": 3.9}, "mean_interband_ε2_from_800_to_2500_nm": 58}, "structure": {"cell": {"a": 5.504, "c": 8.902}, "sites": [["Zr", "2c", "1/3", "2/3", 0.25], ["Ti", "2a", 0, 0, 0], ["Rh", "6g", 0.5, 0, 0], ["Rh", "6h", 0.8325, 0.665, 0.25]], "relaxed_in": "r²SCAN", "starting_structure": "a calculated one, made by putting other elements into a structure from the Materials Project or the Crystallography Open Database and relaxing it with the learned potential PET-OMat"}, "ground_state": {"method": "r²SCAN", "program": "dft", "energy_above_hull_meV_per_atom": 48, "magnetic_order": "none"}, "notes_on_the_results": {"notes": ["The free electrons' plasma energy is 4.64 eV (4.4 across c and 5.0 along c). The plasmon is given for light polarised along c, where the crystal conducts best. That polarisation's ε₁ first rises through zero at 1.79 eV, but with an ε₂ of 27 that is too damped to count as a plasmon. The lowest zero that is sharp, or has little loss, is the plasmon at 10.10 eV.", "For light polarised along c, the ε₂ of the transitions between bands is already over 1 at 0.3 eV, the lowest energy that is looked at, so no onset is given. A clear window, in which it stays under 1 just above the plasmon, is looked for only where the plasmon lies under 5 eV.", "The absorption of a small sphere of it in water has no strong, clear peak between 0.5 and 5 eV, but rises to 43 μm² per μm³ by 5 eV. The sphere's plasmon needs ε₁ near −3.5 and a small ε₂.", "From 2.04 eV to 2.33 eV, ε₁ is negative for one polarisation and positive for another, and that is the widest of several such stretches. But to count as hyperbolic it has to be larger in size than ε₂ in both, and no such range is 0.05 eV wide. Within that stretch it comes nearest at 2.20 eV, where ε is 7.2 + 35i across c and −3.9 + 30i along c."]}, "run_times": {"this_property": ["r²SCAN single point with independent-particle optics (16 atoms, 320 k-points, 281 bands, k·p interpolation between the k-points): 5.1 min on 4 vCPUs (AMD EPYC)."]}}